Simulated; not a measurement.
{"material": "amorphous Ta₀.₆Ti₀.₄O₂.₃ on GaAs", "family": "amorphous insulators on silicon, germanium and other cubic channels", "design": {"channel": "GaAs", "host": "Ta", "guest": "Ti", "share": 0.4, "nitrogen": 0}, "what": "one periodic stack of amorphous Ta₀.₆Ti₀.₄O₂.₃ and GaAs(001), with two interfaces", "formula": "Ga48Ta24Ti16As40O104", "method": "A stack is periodic, with two abrupt interfaces on GaAs(001), and has no native oxide, interlayer, hydrogen or fixed charge. Both of the channel's faces end in Ga. The insulator has just enough extra anions to take the electrons of the faces' cut bonds. The insulator was melted and quenched between the faces by the learned potential PET-MAD, with every mass set to 25 u, under restraints that keep the channel whole, its back bonds free of anions, the anions apart and the film unpolarised. Then r²SCAN relaxed it for up to about eight steps at one k-point, with the channel's inner planes held, and lined up the two sides by the potentials at their atoms. The insulator's edges are medians over 6 cells of the glass alone, which PET-MAD quenched and r²SCAN relaxed. They are from PBE0 with 1/ε∞ of exact exchange, in one snapshot of PET-MAD's zero-point and 300 K vibrations. The channel's edges are HSE06's at r²SCAN's lattice, with the valence edge raised as spin–orbit coupling raises r²SCAN's. The code is our DFT code, but for the channel's lattice and spin–orbit shift and the glass's ε∞, which are VASP's.", "check_against_measurements": {"summary": "This method failed its check, against internal photoemission from one group on 12 channels and photoemission from seven groups on silicon. Between channels, a change in the insulator's conduction edge over the channel's valence edge was 0.68 eV off (root mean square), where 0.5 was allowed and predicting no change gives 0.70. A change of insulator was 0.69 eV off for electrons, against 0.64, and 0.87 for holes, against 0.92. Without silica, both were about twice as far off as predicting no change. Against internal photoemission, the conduction edges of insulators other than silica lay 0.5 eV too low on silicon, on average, and 0.5 eV too high on germanium. Barriers for holes were 0.7 eV too high on average, and Al₂O₃'s and HfO₂'s on silicon 0.9 to 2.3 eV too high. Nine of the alloy channels weren't compared, SiGe among them. The channel's gap, which the barrier for electrons subtracts, is unchecked, as are the density, the permittivity and the bonds.", "properties": {}}, "caveats": ["The potential feels no long-range field, and it sets where the ions near the interface end up, and so the interface's dipole. Melting eight pairs again in r²SCAN moved their mean barriers by up to 0.7 eV, and the standard errors leave that out.", "A stack has a gap if r²SCAN gives it over 0.3 eV at its one k-point. The others are averaged in, and the mean is unsound if they are the majority.", "By our own rule, a cell is partly crystallised if its cations' strongest Bragg peak is over half a perfect crystal's. Glassy ones have 0.15 to 0.4 of it, and some lie between.", "The hybrid's gaps of these glasses can miss those of real films by about 2 eV either way. Silica's is 9.9 eV against a measured 8.9 (Afanas'ev and Stesmans, 2000)."], "this_stack": {"electron_barrier_ev": 1.166, "hole_barrier_ev": 2.904, "r2scan_gap_at_one_k_point_ev": 1.57}, "mean_of_all_stacks": {"electron_barrier_ev": 0.857, "hole_barrier_ev": 3.214, "percent_with_a_gap": 100.0}, "partly_crystallised": false, "strongest_bragg_peak_of_the_cations": 0.198, "mean_atom_of_the_channel_faces": {"bonds_to_insulator_anions": 2.062, "bonds_to_insulator_cations": 0.0, "bonds_along_the_face": 0.0, "share_with_under_four_bonds": 0.0}, "largest_force_left_ev_angstrom": 0.61, "quench_ps": 13.8, "structure_from_learned_potential": {"lattice_angstrom": [[11.336, 0.0, 0.0], [0.0, 11.336, 0.0], [0.0, 0.0, 32.136]], "sites_fractional": [["Ga", 0.0321, 0.0157, 0.446], ["Ga", 0.2023, 0.2523, 0.4498], ["Ga", 0.0328, 0.5295, 0.445], ["Ga", 0.2499, 0.7296, 0.4426], ["Ga", 0.5148, 0.0229, 0.436], ["Ga", 0.7401, 0.2475, 0.4433], ["Ga", 0.5291, 0.5478, 0.4416], ["Ga", 0.7236, 0.7583, 0.4458], ["As", 0.1192, 0.3821, 0.3971], ["As", 0.3632, 0.1421, 0.4036], ["As", 0.1319, 0.8733, 0.4012], ["As", 0.3827, 0.6322, 0.3939], ["As", 0.6233, 0.383, 0.4008], ["As", 0.8811, 0.1257, 0.4013], ["As", 0.6246, 0.8822, 0.3937], ["As", 0.8798, 0.6416, 0.4046], ["Ga", 0.9976, 0.2507, 0.3537], ["Ga", 0.2545, 0.0029, 0.3557], ["Ga", 0.0003, 0.7541, 0.355], ["Ga", 0.2538, 0.5014, 0.3532], ["Ga", 0.4984, 0.2556, 0.3555], ["Ga", 0.757, 0.0061, 0.3533], ["Ga", 0.5027, 0.7559, 0.3505], ["Ga", 0.757, 0.505, 0.3568], ["As", 0.125, 0.125, 0.3087], ["As", 0.375, 0.375, 0.3087], ["As", 0.125, 0.625, 0.3087], ["As", 0.375, 0.875, 0.3087], ["As", 0.625, 0.125, 0.3087], ["As", 0.875, 0.375, 0.3087], ["As", 0.625, 0.625, 0.3087], ["As", 0.875, 0.875, 0.3087], ["Ga", 0.0, 0.0, 0.2646], ["Ga", 0.25, 0.25, 0.2646], ["Ga", 0.0, 0.5, 0.2646], ["Ga", 0.25, 0.75, 0.2646], ["Ga", 0.5, 0.0, 0.2646], ["Ga", 0.75, 0.25, 0.2646], ["Ga", 0.5, 0.5, 0.2646], ["Ga", 0.75, 0.75, 0.2646], ["As", 0.125, 0.375, 0.2205], ["As", 0.375, 0.125, 0.2205], ["As", 0.125, 0.875, 0.2205], ["As", 0.375, 0.625, 0.2205], ["As", 0.625, 0.375, 0.2205], ["As", 0.875, 0.125, 0.2205], ["As", 0.625, 0.875, 0.2205], ["As", 0.875, 0.625, 0.2205], ["Ga", 0.0, 0.25, 0.1764], ["Ga", 0.25, 0.0, 0.1764], ["Ga", 0.0, 0.75, 0.1764], ["Ga", 0.25, 0.5, 0.1764], ["Ga", 0.5, 0.25, 0.1764], ["Ga", 0.75, 0.0, 0.1764], ["Ga", 0.5, 0.75, 0.1764], ["Ga", 0.75, 0.5, 0.1764], ["As", 0.125, 0.125, 0.1323], ["As", 0.375, 0.375, 0.1323], ["As", 0.125, 0.625, 0.1323], ["As", 0.375, 0.875, 0.1323], ["As", 0.625, 0.125, 0.1323], ["As", 0.875, 0.375, 0.1323], ["As", 0.625, 0.625, 0.1323], ["As", 0.875, 0.875, 0.1323], ["Ga", 0.9987, 0.0012, 0.0879], ["Ga", 0.255, 0.2445, 0.091], ["Ga", 0.997, 0.5003, 0.0895], ["Ga", 0.2507, 0.7485, 0.0889], ["Ga", 0.5022, 0.9978, 0.0859], ["Ga", 0.7489, 0.2469, 0.0859], ["Ga", 0.5018, 0.4961, 0.0873], ["Ga", 0.7475, 0.7506, 0.089], ["As", 0.1252, 0.3659, 0.051], ["As", 0.3664, 0.1195, 0.0438], ["As", 0.1253, 0.872, 0.0455], ["As", 0.369, 0.6184, 0.045], ["As", 0.6183, 0.3673, 0.0402], ["As", 0.8734, 0.1197, 0.0415], ["As", 0.6313, 0.8727, 0.0403], ["As", 0.8548, 0.6091, 0.047], ["Ga", 0.0206, 0.2351, 0.0033], ["Ga", 0.2138, 0.0233, 0.0001], ["Ga", 0.9766, 0.7494, 0.0134], ["Ga", 0.2591, 0.4676, 0.0058], ["Ga", 0.4656, 0.261, 0.9986], ["Ga", 0.7852, 0.9697, 0.9944], ["Ga", 0.5067, 0.7307, 0.0032], ["Ga", 0.7123, 0.5069, 0.9915], ["Ti", 0.6658, 0.2581, 0.6632], ["O", 0.5981, 0.6818, 0.8147], ["O", 0.8039, 0.3128, 0.872], ["O", 0.4895, 0.8586, 0.7912], ["O", 0.9117, 0.3963, 0.7477], ["Ti", 0.1988, 0.9859, 0.6102], ["O", 0.1058, 0.0754, 0.8511], ["O", 0.4793, 0.0991, 0.8081], ["Ta", 0.091, 0.5759, 0.8425], ["O", 0.6601, 0.9027, 0.8453], ["Ta", 0.4804, 0.6924, 0.7626], ["O", 0.942, 0.1577, 0.7033], ["Ta", 0.2861, 0.3835, 0.9118], ["O", 0.9692, 0.3637, 0.9724], ["O", 0.8504, 0.465, 0.5728], ["O", 0.3679, 0.8381, 0.8654], ["O", 0.5344, 0.9786, 0.9126], ["O", 0.3247, 0.7349, 0.753], ["O", 0.3705, 0.3933, 0.6506], ["O", 0.2098, 0.6065, 0.5546], ["Ta", 0.0052, 0.0902, 0.5363], ["O", 0.7786, 0.3272, 0.4904], ["Ta", 0.1515, 0.6631, 0.6045], ["Ti", 0.1749, 0.0811, 0.9011], ["O", 0.4322, 0.9974, 0.7279], ["O", 0.3745, 0.4359, 0.5583], ["O", 0.7461, 0.0249, 0.9442], ["O", 0.153, 0.0682, 0.5655], ["O", 0.9804, 0.4804, 0.4952], ["O", 0.7315, 0.2401, 0.7935], ["O", 0.064, 0.9346, 0.9145], ["O", 0.4183, 0.7917, 0.9608], ["O", 0.9193, 0.0879, 0.7853], ["O", 0.0968, 0.0466, 0.6515], ["O", 0.7213, 0.665, 0.6114], ["Ti", 0.8511, 0.5739, 0.612], ["O", 0.847, 0.0749, 0.8658], ["O", 0.9873, 0.3014, 0.8193], ["Ta", 0.0059, 0.5033, 0.9449], ["O", 0.0992, 0.3344, 0.7078], ["O", 0.4837, 0.6024, 0.7108], ["O", 0.8953, 0.4884, 0.6634], ["O", 0.1741, 0.485, 0.9553], ["O", 0.0156, 0.2581, 0.6305], ["O", 0.6094, 0.4789, 0.8678], ["O", 0.8246, 0.0939, 0.5195], ["Ta", 0.6986, 0.7365, 0.8581], ["O", 0.2011, 0.667, 0.8189], ["O", 0.4815, 0.6072, 0.627], ["O", 0.6882, 0.4902, 0.7734], ["O", 0.3438, 0.0141, 0.6402], ["Ti", 0.5693, 0.7191, 0.6037], ["O", 0.1615, 0.831, 0.6023], ["O", 0.1381, 0.4713, 0.7878], ["O", 0.5169, 0.7444, 0.5507], ["O", 0.2722, 0.9853, 0.9471], ["O", 0.5286, 0.3221, 0.799], ["Ti", 0.5427, 0.5551, 0.9197], ["O", 0.4186, 0.5277, 0.484], ["O", 0.2341, 0.355, 0.4936], ["O", 0.0011, 0.9619, 0.499], ["O", 0.6192, 0.769, 0.7375], ["Ta", 0.971, 0.8065, 0.9202], ["O", 0.0182, 0.8622, 0.8006], ["O", 0.0461, 0.6885, 0.8861], ["O", 0.3492, 0.3591, 0.9759], ["O", 0.1951, 0.4608, 0.872], ["O", 0.3924, 0.526, 0.9186], ["Ti", 0.205, 0.6235, 0.7585], ["Ta", 0.4912, 0.0166, 0.6015], ["Ta", 0.3703, 0.5536, 0.6719], ["O", 0.5121, 0.9514, 0.489], ["O", 0.6309, 0.1521, 0.8772], ["Ta", 0.5822, 0.184, 0.769], ["O", 0.8233, 0.8277, 0.8956], ["O", 0.2668, 0.6674, 0.6477], ["O", 0.544, 0.8714, 0.6241], ["Ta", 0.0358, 0.3945, 0.6581], ["O", 0.6301, 0.6458, 0.4667], ["O", 0.0765, 0.6961, 0.7411], ["Ti", 0.9355, 0.7308, 0.769], ["O", 0.2595, 0.5294, 0.7153], ["O", 0.8282, 0.8921, 0.7449], ["O", 0.1031, 0.99, 0.7341], ["O", 0.7905, 0.2149, 0.6365], ["O", 0.4163, 0.1843, 0.5867], ["O", 0.2483, 0.9708, 0.7974], ["O", 0.1261, 0.1895, 0.7667], ["O", 0.4906, 0.232, 0.722], ["O", 0.9877, 0.2571, 0.5368], ["O", 0.3731, 0.9447, 0.5652], ["Ta", 0.7744, 0.457, 0.895], ["Ta", 0.4376, 0.3403, 0.5997], ["O", 0.3148, 0.7872, 0.4906], ["O", 0.8035, 0.77, 0.808], ["Ti", 0.7129, 0.0155, 0.8901], ["Ta", 0.0748, 0.0099, 0.7941], ["Ta", 0.7906, 0.4866, 0.7276], ["O", 0.8413, 0.6436, 0.7307], ["O", 0.984, 0.6637, 0.6069], ["Ta", 0.1109, 0.1355, 0.7075], ["O", 0.9622, 0.6117, 0.8071], ["O", 0.2659, 0.1791, 0.6925], ["Ta", 0.3913, 0.9609, 0.8206], ["Ta", 0.2815, 0.5015, 0.5107], ["O", 0.8976, 0.8547, 0.9778], ["O", 0.6409, 0.1177, 0.4626], ["O", 0.6722, 0.0297, 0.7695], ["O", 0.5866, 0.6084, 0.9774], ["Ti", 0.4853, 0.1588, 0.898], ["O", 0.6917, 0.4018, 0.6904], ["O", 0.4363, 0.5491, 0.7916], ["O", 0.5013, 0.1804, 0.9519], ["O", 0.701, 0.1715, 0.7155], ["Ti", 0.9162, 0.1052, 0.6394], ["O", 0.1097, 0.1399, 0.4732], ["O", 0.1939, 0.2366, 0.9126], ["O", 0.7979, 0.6015, 0.8679], ["O", 0.8334, 0.5374, 0.9504], ["O", 0.341, 0.0591, 0.8783], ["O", 0.0239, 0.6758, 0.9635], ["O", 0.41, 0.3029, 0.8866], ["Ti", 0.058, 0.3441, 0.7698], ["Ta", 0.4147, 0.106, 0.69], ["O", 0.9675, 0.4649, 0.8911], ["Ti", 0.8183, 0.0535, 0.7236], ["O", 0.827, 0.001, 0.6706], ["Ta", 0.3957, 0.8996, 0.9184], ["Ti", 0.566, 0.4712, 0.8101], ["Ta", 0.8563, 0.2012, 0.8274], ["O", 0.1333, 0.4925, 0.6283], ["O", 0.1037, 0.1203, 0.9771], ["Ti", 0.4259, 0.8492, 0.5217], ["O", 0.5925, 0.3428, 0.6153], ["Ta", 0.6917, 0.0134, 0.5078], ["O", 0.7475, 0.8706, 0.4884], ["O", 0.6533, 0.431, 0.9387], ["O", 0.55, 0.1169, 0.6498], ["O", 0.9318, 0.0447, 0.5878], ["O", 0.1787, 0.5936, 0.4674], ["O", 0.5859, 0.7026, 0.901], ["Ta", 0.6882, 0.8648, 0.7778], ["O", 0.6147, 0.0247, 0.5611], ["Ti", 0.8921, 0.3809, 0.5237]]}, "structure_after_r2scan": {"lattice_angstrom": [[11.336, 0.0, 0.0], [0.0, 11.336, 0.0], [0.0, 0.0, 32.136]], "sites_fractional": [["Ga", 0.0326, 0.0093, 0.4443], ["Ga", 0.2084, 0.2433, 0.4444], ["Ga", 0.0363, 0.5234, 0.442], ["Ga", 0.2457, 0.7246, 0.4407], ["Ga", 0.5162, 0.0156, 0.4339], ["Ga", 0.738, 0.2357, 0.4418], ["Ga", 0.5264, 0.5383, 0.4394], ["Ga", 0.726, 0.7479, 0.4423], ["As", 0.1204, 0.3773, 0.3943], ["As", 0.3675, 0.1365, 0.4015], ["As", 0.1301, 0.868, 0.3992], ["As", 0.3816, 0.6282, 0.3932], ["As", 0.6228, 0.3755, 0.4], ["As", 0.8813, 0.1202, 0.4005], ["As", 0.6259, 0.8763, 0.392], ["As", 0.8823, 0.6357, 0.4029], ["Ga", 0.9953, 0.248, 0.353], ["Ga", 0.2531, 0.0002, 0.355], ["Ga", 0.9993, 0.7514, 0.3537], ["Ga", 0.2523, 0.4995, 0.3523], ["Ga", 0.4989, 0.253, 0.3542], ["Ga", 0.7563, 0.0043, 0.3527], ["Ga", 0.5004, 0.7529, 0.35], ["Ga", 0.7557, 0.502, 0.3566], ["As", 0.125, 0.125, 0.3087], ["As", 0.375, 0.375, 0.3087], ["As", 0.125, 0.625, 0.3087], ["As", 0.375, 0.875, 0.3087], ["As", 0.625, 0.125, 0.3087], ["As", 0.875, 0.375, 0.3087], ["As", 0.625, 0.625, 0.3087], ["As", 0.875, 0.875, 0.3087], ["Ga", 0.0, 0.0, 0.2646], ["Ga", 0.25, 0.25, 0.2646], ["Ga", 0.0, 0.5, 0.2646], ["Ga", 0.25, 0.75, 0.2646], ["Ga", 0.5, 0.0, 0.2646], ["Ga", 0.75, 0.25, 0.2646], ["Ga", 0.5, 0.5, 0.2646], ["Ga", 0.75, 0.75, 0.2646], ["As", 0.125, 0.375, 0.2205], ["As", 0.375, 0.125, 0.2205], ["As", 0.125, 0.875, 0.2205], ["As", 0.375, 0.625, 0.2205], ["As", 0.625, 0.375, 0.2205], ["As", 0.875, 0.125, 0.2205], ["As", 0.625, 0.875, 0.2205], ["As", 0.875, 0.625, 0.2205], ["Ga", 0.0, 0.25, 0.1764], ["Ga", 0.25, 0.0, 0.1764], ["Ga", 0.0, 0.75, 0.1764], ["Ga", 0.25, 0.5, 0.1764], ["Ga", 0.5, 0.25, 0.1764], ["Ga", 0.75, 0.0, 0.1764], ["Ga", 0.5, 0.75, 0.1764], ["Ga", 0.75, 0.5, 0.1764], ["As", 0.125, 0.125, 0.1323], ["As", 0.375, 0.375, 0.1323], ["As", 0.125, 0.625, 0.1323], ["As", 0.375, 0.875, 0.1323], ["As", 0.625, 0.125, 0.1323], ["As", 0.875, 0.375, 0.1323], ["As", 0.625, 0.625, 0.1323], ["As", 0.875, 0.875, 0.1323], ["Ga", 0.0002, 0.0006, 0.0876], ["Ga", 0.2544, 0.2451, 0.0902], ["Ga", 0.9976, 0.4988, 0.0885], ["Ga", 0.2518, 0.7485, 0.0883], ["Ga", 0.5031, 0.9973, 0.0854], ["Ga", 0.7502, 0.2476, 0.0852], ["Ga", 0.5026, 0.4967, 0.0869], ["Ga", 0.7473, 0.7505, 0.0879], ["As", 0.1275, 0.367, 0.0481], ["As", 0.3668, 0.1203, 0.0424], ["As", 0.1269, 0.8724, 0.0437], ["As", 0.372, 0.6204, 0.0432], ["As", 0.6201, 0.3697, 0.0382], ["As", 0.879, 0.122, 0.0401], ["As", 0.6335, 0.8745, 0.038], ["As", 0.8546, 0.6076, 0.0448], ["Ga", 0.0263, 0.2339, 0.9995], ["Ga", 0.217, 0.0223, 0.9978], ["Ga", 0.978, 0.7486, 0.0119], ["Ga", 0.2628, 0.4716, 0.0034], ["Ga", 0.4654, 0.2646, 0.9977], ["Ga", 0.7902, 0.9737, 0.9929], ["Ga", 0.5098, 0.7312, 0.0005], ["Ga", 0.7143, 0.508, 0.9879], ["Ti", 0.6681, 0.2849, 0.664], ["O", 0.619, 0.712, 0.8071], ["O", 0.82, 0.3181, 0.869], ["O", 0.4982, 0.8743, 0.7833], ["O", 0.9509, 0.4217, 0.7271], ["Ti", 0.2102, 0.9854, 0.6071], ["O", 0.1173, 0.0845, 0.8513], ["O", 0.5008, 0.1061, 0.8071], ["Ta", 0.0965, 0.5844, 0.8412], ["O", 0.6666, 0.9148, 0.8425], ["Ta", 0.495, 0.7049, 0.7579], ["O", 0.9563, 0.1644, 0.7016], ["Ta", 0.2941, 0.3917, 0.9094], ["O", 0.9767, 0.3589, 0.9665], ["O", 0.8551, 0.4497, 0.5691], ["O", 0.3893, 0.8464, 0.8619], ["O", 0.5482, 0.9817, 0.912], ["O", 0.3353, 0.7413, 0.7527], ["O", 0.3479, 0.4033, 0.6535], ["O", 0.2108, 0.6044, 0.5526], ["Ta", 0.0023, 0.0816, 0.5363], ["O", 0.7769, 0.3167, 0.4883], ["Ta", 0.1484, 0.6665, 0.6006], ["Ti", 0.1806, 0.0884, 0.9036], ["O", 0.4772, 0.0554, 0.7281], ["O", 0.3596, 0.4143, 0.5559], ["O", 0.7616, 0.0354, 0.9425], ["O", 0.1557, 0.0608, 0.5621], ["O", 0.9781, 0.4706, 0.4907], ["O", 0.7199, 0.2327, 0.7944], ["O", 0.0687, 0.9398, 0.9139], ["O", 0.4267, 0.7934, 0.9566], ["O", 0.9307, 0.0954, 0.7826], ["O", 0.1156, 0.0595, 0.6484], ["O", 0.7138, 0.6434, 0.5965], ["Ti", 0.8538, 0.5691, 0.6038], ["O", 0.8521, 0.0802, 0.8614], ["O", 0.9709, 0.3208, 0.8055], ["Ta", 0.0104, 0.5034, 0.9426], ["O", 0.1293, 0.3285, 0.7056], ["O", 0.4849, 0.6224, 0.7037], ["O", 0.8909, 0.5101, 0.6579], ["O", 0.1794, 0.4908, 0.9523], ["O", 0.0135, 0.2845, 0.6327], ["O", 0.6207, 0.4733, 0.8594], ["O", 0.8196, 0.0796, 0.5204], ["Ta", 0.7121, 0.749, 0.8562], ["O", 0.2117, 0.6745, 0.8187], ["O", 0.4751, 0.5599, 0.6172], ["O", 0.7205, 0.484, 0.7713], ["O", 0.3588, 0.9881, 0.6424], ["Ti", 0.5582, 0.6767, 0.5939], ["O", 0.1559, 0.8363, 0.5997], ["O", 0.1491, 0.481, 0.7856], ["O", 0.4972, 0.727, 0.5443], ["O", 0.2804, 0.989, 0.9447], ["O", 0.524, 0.3228, 0.7779], ["Ti", 0.5482, 0.5593, 0.9155], ["O", 0.4177, 0.5229, 0.483], ["O", 0.2342, 0.3512, 0.4867], ["O", 0.0008, 0.9571, 0.4974], ["O", 0.6307, 0.781, 0.7315], ["Ta", 0.9765, 0.812, 0.9196], ["O", 0.0354, 0.8772, 0.7984], ["O", 0.0519, 0.7003, 0.8831], ["O", 0.3557, 0.367, 0.9728], ["O", 0.2034, 0.4653, 0.8688], ["O", 0.3973, 0.5356, 0.914], ["Ti", 0.2083, 0.6396, 0.7587], ["Ta", 0.5041, 0.9639, 0.6053], ["Ta", 0.3624, 0.5658, 0.6701], ["O", 0.508, 0.9421, 0.4863], ["O", 0.6389, 0.1631, 0.8779], ["Ta", 0.5835, 0.1773, 0.7561], ["O", 0.828, 0.8337, 0.8941], ["O", 0.2798, 0.6815, 0.6402], ["O", 0.5423, 0.8157, 0.6244], ["Ta", 0.0351, 0.411, 0.6652], ["O", 0.6337, 0.6336, 0.4619], ["O", 0.0862, 0.7166, 0.738], ["Ti", 0.9495, 0.7553, 0.7679], ["O", 0.2537, 0.547, 0.7133], ["O", 0.8464, 0.8938, 0.7433], ["O", 0.118, 0.9991, 0.733], ["O", 0.7921, 0.2251, 0.6356], ["O", 0.3923, 0.1945, 0.6068], ["O", 0.266, 0.9899, 0.7958], ["O", 0.1389, 0.1963, 0.7662], ["O", 0.5222, 0.2534, 0.6976], ["O", 0.9932, 0.2459, 0.5304], ["O", 0.3702, 0.9391, 0.5663], ["Ta", 0.7793, 0.4617, 0.8904], ["Ta", 0.4258, 0.3514, 0.6051], ["O", 0.3033, 0.7973, 0.4874], ["O", 0.821, 0.7841, 0.8075], ["Ti", 0.7202, 0.0265, 0.889], ["Ta", 0.0931, 0.0276, 0.7939], ["Ta", 0.8092, 0.5074, 0.722], ["O", 0.8496, 0.6617, 0.7283], ["O", 0.9812, 0.6639, 0.5941], ["Ta", 0.1269, 0.1396, 0.7039], ["O", 0.976, 0.6234, 0.8035], ["O", 0.2858, 0.176, 0.6909], ["Ta", 0.4095, 0.9729, 0.8191], ["Ta", 0.2813, 0.4908, 0.5091], ["O", 0.901, 0.8563, 0.9763], ["O", 0.642, 0.1052, 0.4612], ["O", 0.6889, 0.0302, 0.7632], ["O", 0.5916, 0.6125, 0.9723], ["Ti", 0.491, 0.168, 0.8971], ["O", 0.6971, 0.4288, 0.687], ["O", 0.4743, 0.5554, 0.7857], ["O", 0.5029, 0.1842, 0.951], ["O", 0.7187, 0.1859, 0.715], ["Ti", 0.9155, 0.1251, 0.64], ["O", 0.1187, 0.1299, 0.4671], ["O", 0.2042, 0.2444, 0.9108], ["O", 0.8031, 0.6067, 0.8637], ["O", 0.8363, 0.5337, 0.9467], ["O", 0.3542, 0.0656, 0.8774], ["O", 0.0248, 0.6763, 0.961], ["O", 0.4183, 0.3116, 0.8833], ["Ti", 0.0769, 0.352, 0.7648], ["Ta", 0.4329, 0.118, 0.6778], ["O", 0.9781, 0.476, 0.8875], ["Ti", 0.834, 0.0566, 0.7243], ["O", 0.8353, 0.0116, 0.6708], ["Ta", 0.4075, 0.9059, 0.9157], ["Ti", 0.586, 0.4533, 0.8016], ["Ta", 0.8547, 0.2069, 0.8231], ["O", 0.1255, 0.5161, 0.6338], ["O", 0.1112, 0.1209, 0.9712], ["Ti", 0.4156, 0.8482, 0.5198], ["O", 0.5863, 0.3372, 0.6167], ["Ta", 0.6897, 0.9967, 0.5066], ["O", 0.7485, 0.8594, 0.4851], ["O", 0.6548, 0.4348, 0.9329], ["O", 0.5715, 0.0753, 0.6421], ["O", 0.9352, 0.0539, 0.5894], ["O", 0.1778, 0.589, 0.4651], ["O", 0.5917, 0.7026, 0.8939], ["Ta", 0.6975, 0.8673, 0.7757], ["O", 0.6109, 0.9829, 0.5597], ["Ti", 0.8943, 0.3697, 0.5199]]}, "definitions": "The barrier for holes is the channel's valence edge less the insulator's, and that for electrons is the insulator's conduction edge less the channel's. By our own rule, the glass's valence edge passes over one filled level for every 20 anions, which in oxides usually puts it 0.2 to 0.7 eV under the highest, and with nitrogen can put it further. Its conduction edge passes over up to as many empty levels that are spread over fewer than ten atoms.", "run_times": ["r²SCAN and HSE06 on the channel's crystal in our DFT code (8 atoms): 46 s on 16 vCPUs (Intel Xeon).", "melt, quench and vibrations of the glass with PET-MAD, 6 runs (99 atoms): 1,526 to 2,087 s each on 4 vCPUs (AMD EPYC).", "r²SCAN relaxation of the glass in our DFT code, 6 runs (99 atoms): 142 to 1,364 s each on 16 vCPUs (AMD EPYC, Intel Xeon).", "levels of the glass in our DFT code, once with HSE06 and twice with dielectric-dependent PBE0, 6 runs (99 atoms): 264 to 452 s each on 16 vCPUs (AMD EPYC, Intel Xeon).", "melt and quench of the insulator on the channel with PET-MAD, 10 runs (232 atoms): 645 to 1,286 s each on 16 vCPUs (AMD EPYC, Intel Xeon).", "r²SCAN relaxation of the stack in our DFT code, 10 runs (232 atoms): 216 to 870 s each on 16 vCPUs (AMD EPYC, Intel Xeon)."]}